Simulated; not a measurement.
{"formula": "C7H5CuN4S", "space_group": "P2_1/c", "property": "effective masses", "method": {"name": "r²SCAN+rVV10 without spin–orbit coupling or phonons, as the bare bands' conductivity masses, averaged over each edge's carriers at 300 K", "program": "The DFT code and BoltzTraP2 26.3.1"}, "notes": ["The layers lie in the bc plane.", "A carrier's mass is the harmonic mean over directions.", "The distance to the next band is the least at one k-point, among the states within 0.1 eV of the edge.", "Values are capped at 50 mₑ. A heavier mass is only rough, and the interpolation's noise can make it far too light.", "Coordinates of k are in the reciprocal axes of the conventional cell.", "The remaining notes are on the crystal's structure and ground state.", "r²SCAN+rVV10 puts Cu's and Ag's filled d levels too high, so such a compound's gap is typically 0.6 to 1.1 eV too narrow, and can close."], "caution": "Some of these results are doubtful; see the notes after them.", "structure": {"cell": {"a": 17.023, "b": 6.369, "c": 7.262, "beta": 90.31}, "sites": [["Cu", "4e", 0.0486, 0.1022, 0.1846], ["C", "4e", 0.1231, 0.5096, 0.3236], ["C", "4e", 0.27, 0.5468, 0.2902], ["C", "4e", 0.2938, 0.1544, 0.7408], ["C", "4e", 0.3231, 0.6961, 0.355], ["C", "4e", 0.373, 0.2049, 0.7562], ["C", "4e", 0.4019, 0.6429, 0.3693], ["C", "4e", 0.427, 0.0572, 0.8195], ["N", "4e", 0.0647, 0.6453, 0.2857], ["N", "4e", 0.098, 0.6801, 0.7168], ["N", "4e", 0.1734, 0.6983, 0.7062], ["N", "4e", 0.1904, 0.6076, 0.2713], ["H", "4e", 0.2513, 0.2667, 0.6889], ["H", "4e", 0.3022, 0.6495, 0.8937], ["H", "4e", 0.3923, 0.1394, 0.2164], ["H", "4e", 0.4435, 0.7579, 0.4211], ["H", "4e", 0.4886, 0.0985, 0.8317], ["S", "4e", 0.1128, 0.2284, 0.9283]], "relaxed_in": "r²SCAN+rVV10", "starting_structure": "a measured one from the Crystallography Open Database"}, "values": {"electron_mass_mₑ": 5.7, "electron_masses_by_direction_mₑ": {"along b": 3.8, "along [10−1]": 6.2, "at 23° from the normal to the ab plane": 10}, "electron_mass_within_layers_mₑ": 5.4, "electron_density_of_states_mass_mₑ": 5.9, "effective_density_of_conduction_states_at_300_K_per_cm3": 3.6e+20, "conduction_bottom_at": "near k = (0.5, 0.3, 0)", "distance_to_the_next_conduction_band_eV": 0.0, "hole_mass_mₑ": 3.9, "hole_masses_by_direction_mₑ": {"along c": 1.4, "along b": 17, "along a": "over 50"}, "hole_mass_within_layers_mₑ": 2.6, "hole_density_of_states_mass_mₑ": 8.4, "effective_density_of_valence_states_at_300_K_per_cm3": 6.1e+20, "valence_top_at": "near k = (0.22, 0.03, 0.12)", "distance_to_the_next_valence_band_eV": 0.0}, "ground_state": {"method": "r²SCAN+rVV10", "program": "dft", "energy_above_hull_meV_per_atom": 295, "magnetic_order": "none"}, "notes_on_the_results": {"notes": ["Holes, whose edge lies at a point near k = (0.22, 0.03, 0.12): 1.43 mₑ along c, 16.7 along b and over 690 along a, with a harmonic mean of 3.95. Within the layers the mass runs from 1.43 mₑ along c to 16.7 along b, with a harmonic mean of 2.64. Their density-of-states mass, with all bands and valleys, is 8.36 mₑ. At the edge's own wavevector, the next band lies 0.14 eV lower. Among the states within 0.1 eV of the edge, that vertical distance falls to zero.", "HSE06 puts the valence top at Γ, so the holes' masses may differ from these.", "The remaining notes are on the crystal's structure and ground state.", "Its volume ends 7% smaller than in the measured structure from which it began. The calculation leaves out thermal and zero-point expansion."], "on_the_method": {"known_error": "We have no test on bands as narrow as its electrons' and holes', whose masses depend strongly on the functional, and whose real carriers often hop as small polarons."}}, "run_times": {"this_property": ["r²SCAN+rVV10 single point with band energies, 6 runs (72 atoms, 12 k-points): from 9 s (bands at 2 k-points) to 98 s (bands at 320 k-points) on 16 vCPUs (AMD EPYC), summing to 5.5 min.", "BoltzTraP2, band interpolation and Boltzmann transport (72 atoms, 11 bands, 424 irreducible k-points): 3 s on 4 vCPUs (AMD EPYC).", "Together these used 89 vCPU-minutes."]}}